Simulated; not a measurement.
{"formula": "Hf2MnCo6", "space_group": "Fmmm", "property": "plasma frequency and Fermi velocity", "method": {"name": "r²SCAN", "program": "The DFT code and BoltzTraP2 26.3.1", "known_error": "In our tests on 28 metals, its plasma frequencies missed the measured ones by 13% in the median and were mostly too high, most of all in the magnets Fe and FeSn, at 1.7 and 2.6 times the measured."}, "notes": ["BoltzTraP2 interpolated the bands from 828 irreducible k-points. The sums over the Fermi surface are at 300 K, without spin–orbit coupling. The plasma frequency is Drude's, unscreened. All electrons are taken to have one mean free path λ, which isn't calculated. Correlations that make electrons heavier are left out.", "These are the figures of the magnetic order that is given, and can change much with that order.", "The remaining notes are on the crystal's structure and ground state.", "r²SCAN puts the magnetic metals Cr, Fe and Co too low in energy beside many of their compounds, so one that has been made can seem unstable, most of all where that element is among its competing phases.", "r²SCAN can give a metal moments that are too large, or that the real one lacks, and can choose the wrong order."], "structure": {"cell": {"a": 4.567, "b": 8.593, "c": 12.073}, "sites": [["Hf", "8i", 0, 0, 0.3598], ["Mn", "4a", 0, 0, 0], ["Co", "8e", 0.25, 0.25, 0], ["Co", "16m", 0, 0.1701, 0.1731]], "relaxed_in": "r²SCAN", "starting_structure": "a calculated one, made by putting other elements into a structure from the Materials Project or the Crystallography Open Database and relaxing it with the learned potential PET-OMat"}, "values": {"plasma_frequency_eV": 3.37, "rms_fermi_velocity_1e5_m_per_s": 3.01, "resistivity_times_mean_free_path_1e-16_ohm_m2": 16.3, "lowest_plasma_frequency_eV": 2.2, "highest_plasma_frequency_eV": 3.92, "resistivity_times_mean_free_path_along_best_axis_1e-16_ohm_m2": 13.4, "resistivity_times_mean_free_path_along_worst_axis_1e-16_ohm_m2": 26.8, "spin_polarisation_of_current_percent": 58}, "ground_state": {"method": "r²SCAN", "program": "dft", "energy_above_hull_meV_per_atom": 54, "magnetic_order": "ferromagnetic"}, "notes_on_the_results": {"notes": ["The plasma frequency is 3.92 eV along a, 3.72 along c and 2.20 along b, with a root mean square of 3.37.", "The resistivity times λ is 13.4 × 10⁻¹⁶ Ω m² along a, 14.0 along c and 26.8 along b, with a harmonic mean of 16.3.", "The mean plasma frequency is 2.99 eV for the majority spin and 1.54 eV for the minority spin, which add in squares. In these sums the two spins have 0.18 and 0.45 states per eV and atom, with root-mean-square velocities of 4.99 and 1.64 × 10⁵ m/s. With one relaxation time, the current's spin polarisation is 58%, in favour of the majority spin.", "The remaining notes are on the crystal's structure and ground state.", "The crystal's relaxation began in space group C2/m with 9 atoms in the primitive cell, and ended within 0.03 Å of the higher symmetry of space group Fmmm."]}, "run_times": {"this_property": ["r²SCAN single point with band energies, 6 runs (9 atoms, 768 k-points, spin-polarised): from 21 s (bands at 120 k-points) to 43 s (bands at 320 k-points) on 16 vCPUs (AMD EPYC), summing to 3.7 min.", "BoltzTraP2, band interpolation and Boltzmann transport, 3 runs (9 atoms): from 11 s (12 bands, 120 irreducible k-points) to 20 s (15 bands, 828 irreducible k-points) on 4 vCPUs (AMD EPYC), summing to 43 s.", "Together these used 63 vCPU-minutes."]}}